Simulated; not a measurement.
{"formula": "W2OF8", "space_group": "P1", "property": "piezoelectric response", "method": {"name": "r²SCAN+U+rVV10 (U = 3 eV on W), from the Berry phases and stresses of strained cells, the Born charges and the vibrations at Γ, at 0 K, with those charges from Berry phases, and with the electronic permittivity in HSE06, in its magnetic order", "program": "dft", "known_error": "In our tests of r²SCAN on three crystals like wurtzite, d₃₃ was 2 to 20% from the measured one, and a soft crystal's coefficients, or those whose electrons' and atoms' parts largely cancel, can be much further off; none of those tests was on a magnet."}, "notes": ["Perturbation theory here doesn't take r²SCAN with spin, so the electronic permittivity, on which k² and g rest in part, is HSE06's. In our tests HSE06's electronic permittivity was 5% below the measured one in MnO, and 7 to 25% below PBEsol+U's in four oxides.", "The coefficients are the independent ones of one domain, in Voigt's notation, with x along a and y in the plane of a and b. e is for a held strain, and d for a free crystal. Both change sign in the inverted crystal.", "The values leave out spin–orbit coupling.", "The remaining notes are on the crystal's structure and ground state.", "The magnetic orders were compared without spin–orbit coupling, which is strong on W, and can change which is lowest.", "r²SCAN+U+rVV10 can choose the wrong magnetic order, or give one to a crystal that really has none.", "A U can give moments to a compound with one d electron that really has none, as it does the metal SrVO₃, and VO₂, whose ions really pair.", "With a U, an order of the d orbitals can distort a crystal far more than it really does."], "caution": "The crystal's structure or ground state is in some doubt; see the notes after the results.", "structure": {"cell": {"a": 4.843, "b": 4.854, "c": 6.525, "alpha": 85.09, "beta": 75.59, "gamma": 78.18}, "sites": [["W", "1a", 0, 0, 0], ["W", "1a", 0.113, 0.2393, 0.4952], ["O", "1a", 0.0647, 0.1158, 0.246], ["F", "1a", 0.1458, 0.3239, 0.7977], ["F", "1a", 0.2619, 0.5498, 0.3574], ["F", "1a", 0.3735, 0.8125, 0.9046], ["F", "1a", 0.4723, 0.0183, 0.4853], ["F", "1a", 0.6403, 0.2225, 0.0102], ["F", "1a", 0.7435, 0.4374, 0.5867], ["F", "1a", 0.8294, 0.7021, 0.1372], ["F", "1a", 0.9657, 0.9174, 0.6973]], "relaxed_in": "r²SCAN+U+rVV10 (U = 3 eV on W)", "starting_structure": "a calculated one from the Alexandria database"}, "values": {"largest_longitudinal_e_C_per_m2": 0.1, "largest_longitudinal_d_pC_per_N": 4.3, "largest_shear_d_pC_per_N": 12.1, "size_of_hydrostatic_d_pC_per_N": 1.3, "largest_longitudinal_g_mV_m_per_N": 82.1, "largest_thickness_coupling_k2_percent": 0.3, "largest_shear_thickness_coupling_k2_percent": 1.1, "largest_clamped_film_e31f_C_per_m2": 0.13, "largest_harvesting_figure_GPa": 0.24, "e_C_per_m2": {"e11": 0.0, "e12": 0.02, "e13": 0.05, "e14": 0.0, "e15": 0.03, "e16": 0.01, "e21": 0.03, "e22": -0.04, "e23": 0.03, "e24": -0.02, "e25": -0.01, "e26": -0.02, "e31": 0.09, "e32": -0.11, "e33": 0.0, "e34": -0.02, "e35": 0.03, "e36": 0.06}, "d_pC_per_N": {"d11": -0.5, "d12": 0.5, "d13": 0.2, "d14": -0.3, "d15": 1.1, "d16": 0.8, "d21": 1.5, "d22": -1.6, "d23": 0.6, "d24": -1.7, "d25": -1.0, "d26": -1.8, "d31": 3.4, "d32": -4.9, "d33": 0.4, "d34": -3.7, "d35": 0.9, "d36": 8.7}}, "ground_state": {"method": "r²SCAN+U+rVV10", "program": "dft", "energy_above_hull_meV_per_atom": 36, "magnetic_order": "antiferromagnetic"}, "notes_on_the_results": {"notes": ["Elastic constants, with the atoms free and no field: C₁₁ = 32.7, C₁₂ = 10.0, C₁₃ = 18.0, C₂₂ = 37.6, C₂₃ = 19.7, C₃₃ = 124, C₄₄ = 16.9, C₅₅ = 21.2 and C₆₆ = 8.3 GPa, among others.", "The longitudinal e is largest in size along (x, y, z) = (0.72, 0.12, 0.68), at +0.10 C/m². Of that, +0.02 comes from the electrons with the atoms held, and +0.08 from the atoms' shifts, to which the vibration at 389 cm⁻¹ (97% F, by kinetic energy) gives +0.33.", "A plate's most nearly longitudinal thickness vibration has a coupling k² of up to 0.3%, with the plate's normal along (x, y, z) = (−0.25, 0.94, 0.24). Along it, the static permittivity with the cell held is 4.7, and the stiffness against stretching is 33 GPa. A shear thickness vibration's k² is up to 1.1%, with the normal along (x, y, z) = (−0.54, 0.55, 0.63). Its motion is along (x, y, z) = (0.16, 0.93, −0.33), with an e of 0.08 C/m² in size and a stiffness at zero field of 10.6 GPa. The static permittivity along that normal is 5.9.", "In a film that its substrate holds in the plane, the transverse coefficient e₃₁,f, which is the charge on its faces for a stretch in the plane, is up to 0.13 C/m² in size, with the film's normal along (x, y, z) = (−0.30, 0.00, 0.96). With that normal, e₃₁,f is −0.13 C/m² for a stretch along (x, y, z) = (−0.24, 0.97, −0.07), against +0.11 for one across that. Of the −0.13, −0.01 comes from the electrons with the atoms held, and −0.12 from the atoms' shifts, to which the vibration at 118 cm⁻¹ (98% F, by kinetic energy) gives −0.07. The harvesting figure e₃₁,f²/ε is up to 0.24 GPa, with the normal along (x, y, z) = (−0.62, 0.00, 0.79), where e₃₁,f is 0.12 C/m² in size and the film's relative permittivity is 7.0.", "In size, the largest longitudinal d is 4.3 pC/N, along (x, y, z) = (−0.13, 0.80, 0.58). The largest voltage coefficient g of a plate with electrodes on its faces, which is d over the free crystal's permittivity, both along its normal, is 82.1 mV m/N, along (x, y, z) = (−0.16, 0.88, 0.44). The largest shear coefficient of any cut is 12.1 pC/N in size, with the field along (x, y, z) = (0.08, −0.08, 0.99), and the shear in the plane normal to the field. The hydrostatic coefficient, which is the polarisation that an equal pressure on all sides gives, is 1.3 pC/N in size.", "For comparison, the crystal was relaxed again and calculated wholly in PBEsol, with a U of 6.2 eV on W, without dispersion forces. Its volume there is 30.3% larger, and its space group is P-1. Its gap on the k-mesh is then 2.54 eV. That gives a crystal whose symmetry forbids the effect. That relaxation, and any run in PBEsol with phonons or Berry phases, count in this record's times, but not in its values.", "The remaining notes are on the crystal's structure and ground state.", "The crystal's relaxation began in space group Cm with 11 atoms in the primitive cell, and didn't keep that symmetry.", "A U works against bonds between atoms of Mo or W, and favours moments in their place. In this crystal, atoms of Mo or W have moments, and their polyhedra share edges or faces. Not all such neighbours really bond. But if these do, their moments, their couplings and the gap may be false, and a form with shorter bonds may be more stable. An oxide may also seem much more stable than it is: of 36 with such moments, the U lowered the energy above the hull in 28, and by over 100 meV per atom in 11.", "The gap in r²SCAN+U+rVV10 may be too narrow, but a U on Mo or W can also open a gap in a crystal that is really a metal."]}, "run_times": {"this_property": ["r²SCAN+U+rVV10 finite-difference Γ-point phonons with their ground state (22 atoms, 60 k-points, spin-polarised): 2.5 h on 16 vCPUs (AMD EPYC).", "r²SCAN+U+rVV10 single point with Berry-phase polarisation, 80 runs (22 atoms, spin-polarised): from 23 s (100 k-points) to 1.7 min (150 k-points) on 16 vCPUs, summing to 55 min.", "HSE06 single point (22 atoms, 18 k-points, spin-polarised): 6.8 min on 16 vCPUs (AMD EPYC).", "HSE06 DFPT permittivity and Born charges with their ground state (22 atoms, 18 k-points, further k-points of its own for the field's response, spin-polarised): 5.2 min on 32 vCPUs (AMD EPYC).", "PBEsol+U single point, 4 runs (22 atoms, spin-polarised): from 13 s (18 k-points, light settings) to 39 s (36 k-points) on 4 vCPUs (AMD EPYC), summing to 1.7 min.", "PBEsol+U search for the lowest filling of the orbitals, 2 runs (22 atoms, spin-polarised, light settings): 22 s (8 k-points) and 99 s (12 k-points) on 4 vCPUs (AMD EPYC).", "PBEsol+U relaxation, 3 runs (22 atoms, spin-polarised): from 16 s (36 k-points, 2 steps) to 59 s (36 k-points, 18 steps) on 16 vCPUs (AMD EPYC), summing to 1.9 min.", "Together these used 59 vCPU-hours."]}}